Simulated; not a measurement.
{"formula": "Li2AgNiF6", "space_group": "P1", "property": "Bader charges", "method": {"name": "r²SCAN+U (U = 2.4 eV on Ni), with Bader's analysis of the density", "program": "our DFT code", "known_error": "In our tests on over 100 crystals, our DFT code's and VASP's mean charges of an element differed by 0.01 e in the median, and by about 0.3 e at most, in perchlorates, where our DFT code's match a calculation with all the electrons."}, "notes": ["Sites are numbered by element in the order of the structure's list, and are given only where an element's atoms differ by 0.05 e or more.", "A Bader charge is not an oxidation state: in a salt it's usually smaller, and in an alloy it also counts how the atoms share the space.", "Our own script averages the atoms' charges, and gives any maximum of the density on a bond between two like atoms of a non-metal or metalloid to those atoms.", "The remaining notes are on the crystal's structure and ground state.", "r²SCAN+U can choose the wrong magnetic order, or give one to a crystal that really has none."], "caution": "The crystal's structure or ground state is in some doubt; see the notes after the results.", "values": {"mean_charges_e": {"Li": 0.92, "Ag": 1.25, "Ni": 1.51, "F": -0.77}, "charges_of_unlike_sites_e": {"F1": -0.82, "F2": -0.82, "F3": -0.73, "F4": -0.74, "F5": -0.73, "F6": -0.74}, "mean_basin_volumes_Å3": {"Li": 3.1, "Ag": 15.1, "Ni": 8.7, "F": 13.7}}, "structure": {"cell": {"a": 5.078, "b": 5.272, "c": 5.425, "alpha": 65.27, "beta": 89.72, "gamma": 61.13}, "sites": [["Li", "1a", 0, 0, 0], ["Li", "1a", 0.478, 0.9777, 0.5226], ["Ag", "1a", 0.7149, 0.5459, 0.1436], ["Ni", "1a", 0.208, 0.5513, 0.6262], ["F", "1a", 0.1615, 0.9754, 0.3546], ["F", "1a", 0.2652, 0.1071, 0.8032], ["F", "1a", 0.4375, 0.3913, 0.3718], ["F", "1a", 0.6082, 0.4111, 0.8565], ["F", "1a", 0.8026, 0.7425, 0.3752], ["F", "1a", 0.9498, 0.7339, 0.8617]], "relaxed_in": "r²SCAN+U (U = 2.4 eV on Ni)", "starting_structure": "a calculated one from the Alexandria database"}, "ground_state": {"method": "r²SCAN+U", "program": "our DFT code", "energy_above_hull_meV_per_atom": 40, "magnetic_order": "ferrimagnetic", "kind_of_order_is_decided_in_this_method": false}, "notes_on_the_results": {"notes": ["The remaining notes are on the crystal's structure and ground state.", "The magnetic order is undecided, since the lowest states are too close to rank with confidence.", "The gap depends on the order: in r²SCAN+U and on the same k-points, another state, with opposed spins and no net moment, has a gap that is 0.23 eV wider.", "The crystal has moments on Ag, which has no U, and in our tests on such compounds the gap in r²SCAN+U was typically a third of HSE06's."]}, "run_times": {"this_property": ["Our DFT code, r²SCAN+U single point with Bader charges (10 atoms, 384 k-points, spin-polarised): 81 s on 16 vCPUs (Intel Xeon)."]}}